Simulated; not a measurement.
{"formula": "UAuSn", "space_group": "P6_3/mmc", "property": "Mössbauer parameters", "of": {"nucleus": "119Sn"}, "method": {"name": "r²SCAN", "program": "dft", "known_error": "In our tests its isomer shifts missed 27 measured ones by 0.12 mm/s on average, and its splittings were typically a quarter off, and too large for tin(II)."}, "notes": ["The parameters are for atoms at rest. Velocities are for the γ ray of 23.87 keV. The splitting has the sign of eQVzz, for the excited level's tabulated quadrupole moment Q of −132 mb (Stone, IAEA, INDC(NDS)-0833, 2021).", "The hyperfine field rests on the calculated magnetic order, leaves out its orbital and dipolar parts, and isn't given as a value. At Sb in Pd₂MnSb it was 15% too large (Phys. Rev. C 13, OSTI 7362589).", "The isomer shift is against CaSnO₃ or SnO₂, from the density at the nucleus by a straight line that is fitted to the measured shifts of 27 sites. How well it ranks similar crystals hasn't been tested.", "Spin–orbit coupling is left out, which can move the gradients at and beside U, Au and Sn. In our tests it moved some heavy elements' by next to nothing, and Bi's in Bi₂Se₃ by over half.", "The gradients are those of the magnetic state, whose order, uneven filling of the orbitals or slight distortion can give a site a gradient or an asymmetry that the structure's symmetry forbids.", "The remaining notes are on the crystal's structure and ground state.", "A partly filled 5f shell has several states in r²SCAN, and a calculation can end in one that is up to 0.1 eV per atom above the lowest, with another gap and another ranking of the magnetic orders. In our tests, r²SCAN's volumes for metals with moments on uranium ran from 4% too small to 7% too large.", "DFT can miss strong correlation in the 5f bands of uranium, so the real states at the Fermi level may be quite different.", "r²SCAN can give a metal moments that are too large, or that the real one lacks, and can choose the wrong order."], "caution": "The crystal's structure or ground state is in some doubt; see the notes after the results.", "values": {"sites": {"Sn": {"isomer_shift_mm_per_s": 1.72, "quadrupole_splitting_mm_per_s": 0.32, "Vzz_1e21_V_per_m2": -3.75, "asymmetry": 0.31, "Vzz_axis": "along c", "contact_hyperfine_field_T": null}}}, "structure": {"cell": {"a": 4.746, "c": 7.564}, "sites": [["U", "2a", 0, 0, 0], ["Au", "2c", "1/3", "2/3", 0.25], ["Sn", "2d", "1/3", "2/3", 0.75]], "relaxed_in": "r²SCAN", "starting_structure": "a calculated one from the Materials Project"}, "ground_state": {"method": "r²SCAN", "program": "dft", "energy_above_hull_meV_per_atom": 0, "magnetic_order": "antiferromagnetic"}, "notes_on_the_results": {"notes": ["At Sn the calculation gives a contact hyperfine field of size 1.3 T.", "By Löwdin's projections, Sn's valence shell holds 1.34 s and 3.09 p electrons, of which the p orbital along the axis of Vzz holds 1.07 electrons, and the two across it 1.01 each on average. These counts move charge from anions to cations, so they compare only between sites with like neighbours, and to about 0.03 electron. In our tests an imbalance of under 0.2 electron followed the gradient poorly. In a few test crystals an s electron was worth about +3.6 mm/s of shift, and a p electron −0.4.", "The remaining notes are on the crystal's structure and ground state.", "The crystal's relaxation moved far from the starting structure.", "The ground state's moments on uranium are the spins alone, without the orbital moments that spin–orbit coupling brings. The real moments on uranium, and their order, may be quite different, and in many such metals they vanish.", "In its magnetic order, a distortion strains the crystal by up to 0.6% and shifts atoms by up to 0.02 Å, which is averaged out in the structure that is given.", "Spin–orbit coupling takes the ground state's density of states at the Fermi level from 0.34 to 0.44 per eV per atom."]}, "run_times": {"this_property": ["r²SCAN single point with electric field gradients, 2 runs (12 atoms, spin-polarised): 61 s (320 k-points) and 96 s (648 k-points) on 16 vCPUs (AMD EPYC).", "r²SCAN single point (12 atoms, 320 k-points, spin-polarised): 58 s on 16 vCPUs (AMD EPYC).", "Together these used 57 vCPU-minutes."]}}